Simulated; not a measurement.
{"formula": "YB4", "space_group": "P4/mbm", "property": "the formation energy and the cohesive energy", "method": {"name": "the RPA on formation and cohesion, starting from the crystal as relaxed in r²SCAN", "program": "VASP 6.6.1", "as_run": ["VASP calculated the energy by the RPA, with exact exchange, on r²SCAN's orbitals, for the structure that r²SCAN relaxed, and moved no atom."], "by_quantity": ["formation energy, cohesive energy: RPA"], "in_general": "Exact exchange plus correlation in the random-phase approximation (RPA), on r²SCAN's orbitals, for the relaxed crystal, its elements and most free atoms, without vibrations. It takes metals and magnets. In our tests it missed 41 measured formation enthalpies by 0.05 eV per atom on average, and r²SCAN by 0.07. Twelve light insulators' cohesive energies were 0.1 to 0.4 eV per atom below the measurements in Goldzak et al. (2022). VASP gives the exchange and correlation energies. In a second check, our DFT code repeats them for the crystal and most elements, but no free atom. Our own scripts combine and extrapolate runs with several cutoffs, k-meshes, boxes and frozen cores.", "caveats": ["The error is judged from the changes with the k-mesh and from tests against a second program. The cohesive energy's error also has an allowance for the free atoms, which is largest, and partly a guess, for an open d shell. Both errors leave out the RPA's own error.", "The RPA's orbitals, r²SCAN's and not PBEsol's, were chosen here partly because they matched measured energies and volumes slightly better, in tests that may have included this crystal."]}, "notes": ["VASP calculated the energy by the RPA, with exact exchange, on r²SCAN's orbitals, for the structure that r²SCAN relaxed, and moved no atom.", "The error is judged from the changes with the k-mesh and from tests against a second program. The cohesive energy's error also has an allowance for the free atoms, which is largest, and partly a guess, for an open d shell. Both errors leave out the RPA's own error. Between two forms of one formula the elements cancel, which usually leaves an error of 0.01 to 0.025 eV per atom. The calculations went as far as 36 k-points for YB₄, with reduced cutoffs on the finest mesh."], "values": {"formation_energy_by_the_RPA_in_eV_per_atom": -0.64, "cohesive_energy_by_the_RPA_in_eV_per_atom": 5.97}, "structure": {"cell": {"a": 7.103, "c": 4.018}, "sites": [["Y", "4g", 0.1819, 0.6819, 0], ["B", "4e", 0, 0, 0.2032], ["B", "4h", 0.4127, 0.9127, 0.5], ["B", "8j", 0.0385, 0.1757, 0.5]], "relaxed_in": "r²SCAN", "starting_structure": "a calculated one from the Materials Project"}, "notes_on_the_results": {"notes": ["Formation energy by the RPA: −0.64 ± 0.03 eV per atom, from hcp Y (space group P6_3/mmc) and α-rhombohedral B (space group R-3m), whose energies were found beforehand. Solid Y and B are as r²SCAN+rVV10 relaxed them.", "r²SCAN itself gives a formation energy of −0.660 eV per atom. From the RPA's forms of the elements, without the false moments that it gives metallic Y, it would give about −0.67.", "Cohesive energy by the RPA: 5.97 ± 0.07 eV per atom, from free atoms, without zero-point motion. For comparison, it gives 4.3 ± 0.3 for hcp Y and 5.59 for α-rhombohedral B, in eV per atom.", "r²SCAN itself gives a cohesive energy of 6.44 eV per atom. On the same structure as the RPA, exact exchange alone gives 4.4 eV per atom."], "on_the_method": {"uncertainty_of_the_calculation": {"formation energy": "0.03 eV per atom", "cohesive energy": "0.07 eV per atom"}}}, "run_times": {"this_calculation": ["Choice of k-meshes: 1 s on 4 vCPUs (Intel Xeon).", "VASP, r²SCAN ground state (20 atoms, 1,296 k-points): 15 min on 16 vCPUs (Intel Xeon).", "VASP, RPA@r²SCAN total energy with its ground state (20 atoms, 4 k-points, 460 eV cutoff, all bands, 307 eV response cutoff): 36 min on 32 vCPUs (Intel Xeon).", "VASP, RPA@r²SCAN total energy at reduced cutoffs with its ground state (20 atoms, 4 k-points, 380 eV cutoff, bands to 220 eV, 150 eV response cutoff): 5.4 min on 16 vCPUs (Intel Xeon).", "VASP, RPA@r²SCAN total energy at reduced cutoffs with its ground state, 2 runs (20 atoms, 380 eV cutoff, bands to 220 eV, 150 eV response cutoff): 10 min (12 k-points) and 37 min (36 k-points) on 32 vCPUs (Intel Xeon).", "Together these used 50 vCPU-hours."]}}